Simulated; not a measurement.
{"formula": "La8CoRhIr2", "space_group": "P2/m", "property": "relaxed structure and formation energy", "method": {"name": "r²SCAN", "program": "our DFT code", "known_error": "On alloys and other crystals with few anions or none in our tests, it missed measured formation enthalpies by 0.05 eV per atom and volumes by 1.5% on average. Its competing phases and elements may have used any of our builds. Put on one zero, their energies agreed within 0.13 meV per atom in nine of ten, but about one magnetic run in fifty ended in another state."}, "notes": ["A learned potential took the relaxation's first steps, and DFT finished it. No distortion of lower symmetry was looked for, except any that an order of spins or orbitals brings, so the crystal may be unstable against one.", "The values with spin–orbit coupling rest on a further run, with no atom moved. All the others leave it out. In our tests on six compounds, our DFT code and VASP differed by 0.01 eV per atom on average in the coupling's effect on the formation energy.", "The hull is built from a list of measured and predicted phases of these elements, in the same method. Most of those were relaxed by a learned potential and then loosely by DFT, which in a few left the potential's cell as it was.", "In our tests the cohesive energies of 22 transition metals missed by 0.4 eV per atom on average, and a compound carries its elements' errors in proportion.", "The states at the Fermi level are averaged over about 0.1 eV.", "A label such as La1 counts that element's sites, in the structure's order.", "The formation energy is relative to double hcp La, ferromagnetic fcc Co (lower in r²SCAN than its usual form), fcc Rh and fcc Ir.", "Our list of phases has no other structure of this formula, so none was compared.", "r²SCAN puts the magnetic metals Cr, Fe and Co too low in energy beside many of their compounds, so one that has been made can seem unstable, most of all where that element is among its competing phases. In our tests, the formation energies of CoSb, Co₂P, Zr₂Co, HfCo₂, FeGe, FeSi and Cr₃Si lay about 0.1 to 0.2 eV per atom above measured ones, but those of Pt's alloys with Cr or Fe (CrPt₃, FePt, FePt₃ and Fe₃Pt) lay about as far below."], "structure": {"cell": {"a": 6.791, "b": 8.504, "c": 6.829, "beta": 91.46}, "sites": [["La", "2m", 0.2951, 0, 0.6846], ["La", "2n", 0.2965, 0.5, 0.6802], ["La", "4o", 0.1986, 0.2404, 0.1779], ["Co", "1a", 0, 0, 0], ["Rh", "1b", 0, 0.5, 0], ["Ir", "2l", 0.5, 0.2495, 0.5]], "relaxed_in": "r²SCAN", "before_relaxation": {"source": "a calculated one from the Alexandria database", "space_group": "P2/m", "cell": {"a": 6.732, "b": 8.544, "c": 6.824, "beta": 90.78}, "sites": [["La", "2m", 0.2785, 0, 0.6777], ["La", "2n", 0.2805, 0.5, 0.6709], ["La", "4o", 0.2167, 0.2414, 0.1691], ["Co", "1a", 0, 0, 0], ["Rh", "1b", 0, 0.5, 0], ["Ir", "2l", 0.5, 0.2488, 0.5]]}}, "values": {"formation_energy_eV_per_atom": -0.477, "energy_above_hull_meV_per_atom": 46, "cohesive_energy_eV_per_atom": 5.13, "band_gap_eV": 0.0, "states_at_fermi_level_per_eV_per_atom": 0.72, "unenhanced_sommerfeld_coefficient_mJ_per_K2_per_mol_of_atoms": 1.7, "density_g_per_cm3": 6.98, "volume_Å3_per_atom": 32.85, "magnetic_order": "none", "formation_energy_with_spin_orbit_eV_per_atom": -0.464, "band_gap_with_spin_orbit_eV": 0.0, "states_at_fermi_level_with_spin_orbit_per_eV_per_atom": 0.71, "dimensions_of_bonding": 3, "is_polar": false, "nearest_neighbours_Å": {"La–Co": 2.72, "La–Ir": 2.84, "La–Rh": 2.84}, "neighbours": {"La1": "2 Ir at 2.85 Å, 1 Co at 2.98 Å and 9 La at 3.80 to 4.09 Å", "La2": "2 Ir at 2.84 Å, 1 Rh at 3.01 Å and 1 La at 3.75 Å", "La3": "1 Co at 2.72 Å, 1 Rh at 2.84 Å, 1 Ir at 2.97 Å and 10 La at 3.58 to 4.17 Å", "Co": "6 La (4 at 2.72 and 2 at 2.98 Å) [octahedron, angles 82 to 98°]", "Rh": "6 La (4 at 2.84 and 2 at 3.01 Å) [octahedron, angles 78 to 102°]", "Ir": "6 La (2 at 2.84, 2 at 2.85 and 2 at 2.97 Å) [octahedron, angles 83 to 97°]"}, "lowest_mixture_of_other_formulas": [{"formula": "La7Ir3", "space_group": "P6_3mc", "share_of_atoms": 0.556, "formation_energy_eV_per_atom": -0.635, "structure_is_from": "the Materials Project"}, {"formula": "La7Rh3", "space_group": "P6_3mc", "share_of_atoms": 0.278, "formation_energy_eV_per_atom": -0.572, "structure_is_from": "the Materials Project"}, {"formula": "LaCo", "space_group": "P6_3/mmc", "share_of_atoms": 0.167, "formation_energy_eV_per_atom": -0.07, "structure_is_from": "our own calculations"}], "energy_above_that_mixture_meV_per_atom": 46}, "notes_on_the_results": {"notes": ["No lower state came from starting with parallel or opposed spins."]}, "run_times": {"relaxation_and_ground_state": ["The learned potential PET-OMat, first guess at the structure, which DFT may not use (12 atoms): 12 s on 4 vCPUs (AMD EPYC).", "Our DFT code, r²SCAN single point, 2 runs (12 atoms): 27 s (90 k-points, light settings) and 80 s (36 k-points, spin-polarised) on 4 vCPUs (AMD EPYC).", "Our DFT code, r²SCAN single point, 9 runs (12 atoms, 90 k-points, spin-polarised, light settings): 18 to 29 s each on 16 vCPUs (AMD EPYC), summing to 3.5 min.", "Our DFT code, r²SCAN relaxation, 3 runs (12 atoms): from 27 s (216 k-points, 2 steps) to 39 s (96 k-points, 7 steps) on 16 vCPUs (AMD EPYC), summing to 99 s.", "Our DFT code, r²SCAN single point with band energies (12 atoms, 108 k-points, bands at 166 k-points): 30 s on 16 vCPUs (AMD EPYC).", "Our DFT code, r²SCAN single point with density of states (12 atoms, 54 k-points, 432-point k-mesh for the density of states): 19 s on 16 vCPUs (AMD EPYC).", "Our DFT code, r²SCAN+SOC single point with density of states (12 atoms, 54 k-points, 432-point k-mesh for the density of states): 1.8 min on 16 vCPUs (AMD EPYC).", "Together these used 2.2 vCPU-hours."]}}